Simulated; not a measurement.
{"formula": "BaMgIn", "space_group": "C2/m", "property": "plasma frequency and Fermi velocity", "method": {"name": "r²SCAN", "program": "The DFT code and BoltzTraP2 26.3.1", "known_error": "In our tests on 28 metals, its plasma frequencies missed the measured ones by 13% in the median and were mostly too high, most of all in the magnets Fe and FeSn, at 1.7 and 2.6 times the measured."}, "notes": ["BoltzTraP2 interpolated the bands from 296 irreducible k-points. The sums over the Fermi surface are at 300 K, without spin–orbit coupling. The plasma frequency is Drude's, unscreened. All electrons are taken to have one mean free path λ, which isn't calculated. Correlations that make electrons heavier are left out."], "caution": "The crystal's structure or ground state is in some doubt; see the notes after the results.", "values": {"plasma_frequency_eV": 2.84, "rms_fermi_velocity_1e5_m_per_s": 3.58, "resistivity_times_mean_free_path_1e-16_ohm_m2": 23.4, "lowest_plasma_frequency_eV": 2.24, "highest_plasma_frequency_eV": 3.13, "resistivity_times_mean_free_path_along_best_axis_1e-16_ohm_m2": 19.4, "resistivity_times_mean_free_path_along_worst_axis_1e-16_ohm_m2": 35.9}, "structure": {"cell": {"a": 12.302, "b": 5.306, "c": 8.702, "beta": 134.36}, "sites": [["Ba", "4i", 0.0503, 0, 0.3018], ["Mg", "4i", 0.3277, 0, 0.2473], ["In", "4i", 0.3408, 0, 0.8955]], "relaxed_in": "r²SCAN", "starting_structure": "a calculated one from the Alexandria database"}, "ground_state": {"method": "r²SCAN", "program": "dft", "energy_above_hull_meV_per_atom": 43, "magnetic_order": "none"}, "notes_on_the_results": {"notes": ["The plasma frequency is 3.13 eV at 9° from a, 3.08 along b and 2.24 at 9° from the normal to the ab plane, with a root mean square of 2.84. On their own k-mesh, these sums have 0.82 states per eV and atom at the Fermi level.", "The resistivity times λ is 19.4 × 10⁻¹⁶ Ω m² at 12° from a, 20.5 along b and 35.9 at 12° from the normal to the ab plane, with a harmonic mean of 23.4.", "The remaining notes are on the crystal's structure and ground state.", "The crystal lies 43 meV per atom above another structure of this formula, one from Alexandria in space group P4/nmm."]}, "run_times": {"this_property": ["r²SCAN single point with band energies, 3 runs (6 atoms, 256 k-points): from 7 s (bands at 106 k-points) to 12 s (bands at 320 k-points) on 16 vCPUs (Intel Xeon), summing to 29 s.", "BoltzTraP2, band interpolation and Boltzmann transport, 2 runs (6 atoms, 3 bands): 3 s (106 irreducible k-points) and 4 s (296 irreducible k-points) on 4 vCPUs (AMD EPYC).", "Together these used 8.2 vCPU-minutes."]}}